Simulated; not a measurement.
{"series": "Monolayers with Co on the site of a cation", "what_changes": "the host", "about": "These values are gathered from the members' own records, and the series may have further members that aren't given here. A pair of members is compared in the methods that have both. The methods disagree on it if two put it in opposite orders, each by more than any stated margin, and it's otherwise too close to tell if one is within that margin. Signs are counted likewise. A percentage is null where the mean size is within the margin. Agreement between methods doesn't show that they're right.", "quantities": [{"quantity": "the neutral defect's formation energy, with every element from its own phase, in eV", "methods_and_checks": ["Plane-wave DFT, of single defects or pairs in free-standing monolayers, in cells of 72 to 252 sites at Γ, with no spin–orbit coupling. Each charge's lowest shape and spin was searched for, and charged cells are corrected to a lone defect. HSE06, r²SCAN+rVV10 and rev-vdW-DF2 are relaxed on their own lattices. The screened hybrid, whose exact exchange follows the sheet's screening, is a single point on HSE06's structure. X_Y is X on a site of Y, v a vacancy, ad an adatom and i an interstitial. The levels missed their lab check, by about 15% of the gap against 12 that were measured on substrates, and ordered those no better than chance. HSE06's type of doping was right in 24 of 26 cases. No formation energy was checked against a measurement."], "members": [{"member": "Co_Mo in MoS₂", "note": "Its reservoir is a metal that HSE06 suits poorly.", "HSE06": 4.47, "r²SCAN+rVV10": 4.21, "rev-vdW-DF2": 4.04}, {"member": "Co_W in WS₂", "note": "Its reservoir is a metal that HSE06 suits poorly.", "HSE06": 4.09, "r²SCAN+rVV10": 3.9, "rev-vdW-DF2": 3.94}, {"member": "Co_W in WSe₂", "note": "Its reservoir is a metal that HSE06 suits poorly.", "HSE06": 3.31, "r²SCAN+rVV10": 3.15, "rev-vdW-DF2": 2.99}, {"member": "Co_Mo in MoSe₂", "note": "Its reservoir is a metal that HSE06 suits poorly.", "HSE06": 3.78, "r²SCAN+rVV10": 3.44, "rev-vdW-DF2": 3.2}, {"member": "Co_Mo in MoTe₂", "note": "Its reservoir is a metal that HSE06 suits poorly.", "HSE06": 2.2, "r²SCAN+rVV10": 2.11, "rev-vdW-DF2": 1.92}, {"member": "Co_B in h-BN", "note": "Its reservoir is a metal that HSE06 suits poorly. The defect bends or strains the whole cell, so its energies depend on the cell's size, and a substrate would change them.", "HSE06": 6.1, "r²SCAN+rVV10": 6.38, "rev-vdW-DF2": 6.23}, {"member": "Co_In in InSe", "note": "Its reservoir is a metal that HSE06 suits poorly.", "HSE06": 1.05, "r²SCAN+rVV10": 1.83, "rev-vdW-DF2": 1.93}, {"member": "Co_Hf in HfS₂", "note": "Its reservoir is a metal that HSE06 suits poorly. In rev-vdW-DF2 a carrier spreads over the cell, unlike in HSE06. At the charge 0, r²SCAN+rVV10 has another shape or spin than HSE06, and rev-vdW-DF2 starts from that.", "HSE06": 5.59, "r²SCAN+rVV10": 5.76, "rev-vdW-DF2": 5.24}, {"member": "Co_Zr in ZrS₂", "note": "Its reservoir is a metal that HSE06 suits poorly. At the charge 0, r²SCAN+rVV10 has another shape or spin than HSE06, and rev-vdW-DF2 starts from that.", "HSE06": 5.42, "r²SCAN+rVV10": 5.91, "rev-vdW-DF2": 5.42}, {"member": "Co_Hf in HfSe₂", "note": "Its reservoir is a metal that HSE06 suits poorly. The defect overlaps its images, so this value depends on the cell's size. In r²SCAN+rVV10 it moves by +0.23 eV from Γ to the zone's boundary. In r²SCAN+rVV10 and rev-vdW-DF2 a carrier spreads over the cell, unlike in HSE06. At the charge 0, r²SCAN+rVV10 has another shape or spin than HSE06, and rev-vdW-DF2 starts from that.", "HSE06": 4.8, "r²SCAN+rVV10": 4.83, "rev-vdW-DF2": 4.1}, {"member": "Co_Zr in ZrSe₂", "note": "Its reservoir is a metal that HSE06 suits poorly. The defect overlaps its images, so this value depends on the cell's size. In r²SCAN+rVV10 it moves by +0.20 eV from Γ to the zone's boundary. In r²SCAN+rVV10 and rev-vdW-DF2 a carrier spreads over the cell, unlike in HSE06. At the charge 0, r²SCAN+rVV10 has another shape or spin than HSE06, and rev-vdW-DF2 starts from that.", "HSE06": 4.72, "r²SCAN+rVV10": 5.15, "rev-vdW-DF2": 4.37}, {"member": "Co_Pt in PtSe₂", "note": "Its reservoir is a metal that HSE06 suits poorly.", "HSE06": 1.07, "r²SCAN+rVV10": 0.94, "rev-vdW-DF2": 0.88}, {"member": "Co_Pt in PtS₂", "note": "Its reservoir is a metal that HSE06 suits poorly.", "HSE06": 0.96, "r²SCAN+rVV10": 0.73, "rev-vdW-DF2": 0.71}, {"member": "Co_Sn in SnS₂", "note": "Its reservoir is a metal that HSE06 suits poorly.", "HSE06": 1.18, "r²SCAN+rVV10": 1.29, "rev-vdW-DF2": 0.97}, {"member": "Co_Pd in PdSe₂", "note": "Its reservoir is a metal that HSE06 suits poorly.", "HSE06": 0.51, "r²SCAN+rVV10": 0.59, "rev-vdW-DF2": 0.83}, {"member": "Co_Mo in MoSSe", "note": "Its reservoir is a metal that HSE06 suits poorly.", "HSE06": 4.06, "r²SCAN+rVV10": 3.8, "rev-vdW-DF2": 3.59}, {"member": "Co_W in WSSe", "note": "Its reservoir is a metal that HSE06 suits poorly.", "HSE06": 3.65, "r²SCAN+rVV10": 3.5, "rev-vdW-DF2": 3.51}, {"member": "Co_W in WTe₂", "note": "Its reservoir is a metal that HSE06 suits poorly. At the charge 0, r²SCAN+rVV10 has another shape or spin than HSE06, and rev-vdW-DF2 starts from that.", "HSE06": 1.8, "r²SCAN+rVV10": 1.54, "rev-vdW-DF2": 1.28}, {"member": "Co_Pd in PdS₂", "note": "Its reservoir is a metal that HSE06 suits poorly.", "HSE06": 0.22, "r²SCAN+rVV10": 0.32, "rev-vdW-DF2": 0.5}], "agreement": {"margin": 0.1, "all methods": {"on_each_member's_sign": {"agree": 19, "disagree": 0}, "on_each_pair's_order": {"agree": 156, "disagree": 5, "too_close_to_tell": 10}}, "r²SCAN+rVV10 against HSE06": {"on_each_member's_sign": {"agree": 19, "disagree": 0}, "on_each_pair's_order": {"agree": 163, "disagree": 3, "too_close_to_tell": 5}, "mean_difference": 0.0211, "mean_absolute_difference_as_percent_of_the_mean_size": 7.7, "mean_absolute_difference_in_changes_between_members_as_percent_of_their_mean_size": 15.2}, "rev-vdW-DF2 against HSE06": {"on_each_member's_sign": {"agree": 19, "disagree": 0}, "on_each_pair's_order": {"agree": 156, "disagree": 5, "too_close_to_tell": 10}, "mean_difference": -0.175, "mean_absolute_difference_as_percent_of_the_mean_size": 11.1, "mean_absolute_difference_in_changes_between_members_as_percent_of_their_mean_size": 18.2}}}, {"quantity": "the (+1/0) level, in eV above the middle of each method's own gap", "methods_and_checks": ["Plane-wave DFT, of single defects or pairs in free-standing monolayers, in cells of 72 to 252 sites at Γ, with no spin–orbit coupling. Each charge's lowest shape and spin was searched for, and charged cells are corrected to a lone defect. HSE06, r²SCAN+rVV10 and rev-vdW-DF2 are relaxed on their own lattices. The screened hybrid, whose exact exchange follows the sheet's screening, is a single point on HSE06's structure. X_Y is X on a site of Y, v a vacancy, ad an adatom and i an interstitial. The levels missed their lab check, by about 15% of the gap against 12 that were measured on substrates, and ordered those no better than chance. HSE06's type of doping was right in 24 of 26 cases. No formation energy was checked against a measurement."], "members": [{"member": "Co_Mo in MoS₂", "note": "HSE06's gap is 2.22 eV.", "HSE06": -0.71, "r²SCAN+rVV10": -0.62, "rev-vdW-DF2": -0.54}, {"member": "Co_W in WS₂", "note": "HSE06's gap is 2.36 eV.", "HSE06": -0.81, "screened hybrid": -0.76, "r²SCAN+rVV10": -0.72, "rev-vdW-DF2": -0.66}, {"member": "Co_W in WSe₂", "note": "HSE06's gap is 2.08 eV.", "HSE06": -0.79, "screened hybrid": -0.74, "r²SCAN+rVV10": -0.67, "rev-vdW-DF2": -0.55}, {"member": "Co_Mo in MoSe₂", "note": "HSE06's gap is 1.98 eV. At the charge +1, r²SCAN+rVV10 has another shape or spin than HSE06, and rev-vdW-DF2 starts from that.", "HSE06": -0.61, "r²SCAN+rVV10": -0.49, "rev-vdW-DF2": -0.43}, {"member": "Co_Mo in MoTe₂", "note": "HSE06's gap is 1.57 eV.", "HSE06": -0.49, "screened hybrid": -0.44, "r²SCAN+rVV10": -0.38, "rev-vdW-DF2": -0.26}, {"member": "Co_B in h-BN", "note": "HSE06's gap is 5.67 eV.", "HSE06": -3.25, "screened hybrid": -3.02, "r²SCAN+rVV10": -3.01, "rev-vdW-DF2": -2.58}, {"member": "Co_In in InSe", "note": "HSE06's gap is 2.27 eV.", "HSE06": -0.71, "screened hybrid": -0.86, "r²SCAN+rVV10": -1.08, "rev-vdW-DF2": -1.08}, {"member": "Co_Hf in HfS₂", "note": "HSE06's gap is 2.18 eV. In rev-vdW-DF2 a carrier spreads over the cell, unlike in HSE06. At the charge +1, r²SCAN+rVV10 has another shape or spin than HSE06, and rev-vdW-DF2 starts from that. At the charge 0, r²SCAN+rVV10 has another shape or spin than HSE06, and rev-vdW-DF2 starts from that. At the charge +1 the carrier is lower when spread over the cell in r²SCAN+rVV10, where a higher state that holds it is counted.", "HSE06": -0.97, "screened hybrid": -0.88, "r²SCAN+rVV10": -1.17, "rev-vdW-DF2": -1.03}, {"member": "Co_Zr in ZrS₂", "note": "HSE06's gap is 2.05 eV. At the charge +1, r²SCAN+rVV10 has another shape or spin than HSE06, and rev-vdW-DF2 starts from that. At the charge 0, r²SCAN+rVV10 has another shape or spin than HSE06, and rev-vdW-DF2 starts from that.", "HSE06": -0.78, "screened hybrid": -0.67, "r²SCAN+rVV10": -0.73, "rev-vdW-DF2": -0.6}, {"member": "Co_Hf in HfSe₂", "note": "No such level was found in or near the gap."}, {"member": "Co_Zr in ZrSe₂", "note": "No such level was found in or near the gap."}, {"member": "Co_Pt in PtSe₂", "note": "No such level was found in or near the gap."}, {"member": "Co_Pt in PtS₂", "note": "HSE06's gap is 2.69 eV.", "HSE06": -1.42, "screened hybrid": -1.47, "r²SCAN+rVV10": -1.37}, {"member": "Co_Sn in SnS₂", "note": "HSE06's gap is 2.52 eV.", "HSE06": -0.13, "screened hybrid": -0.29, "r²SCAN+rVV10": -0.43, "rev-vdW-DF2": -0.18}, {"member": "Co_Pd in PdSe₂", "note": "HSE06's gap is 2.21 eV.", "HSE06": -1.14, "screened hybrid": -1.2, "rev-vdW-DF2": -1.04}, {"member": "Co_Mo in MoSSe", "note": "HSE06's gap is 2.10 eV.", "HSE06": -0.69, "screened hybrid": -0.61, "r²SCAN+rVV10": -0.52, "rev-vdW-DF2": -0.43}, {"member": "Co_W in WSSe", "note": "HSE06's gap is 2.24 eV.", "HSE06": -0.77, "screened hybrid": -0.72, "r²SCAN+rVV10": -0.68, "rev-vdW-DF2": -0.5}, {"member": "Co_W in WTe₂", "note": "HSE06's gap is 1.53 eV. At the charge +1, r²SCAN+rVV10 has another shape or spin than HSE06, and rev-vdW-DF2 starts from that. At the charge 0, r²SCAN+rVV10 has another shape or spin than HSE06, and rev-vdW-DF2 starts from that.", "HSE06": -0.49, "r²SCAN+rVV10": -0.42}, {"member": "Co_Pd in PdS₂", "note": "HSE06's gap is 2.19 eV.", "HSE06": -1.35, "screened hybrid": -1.31, "rev-vdW-DF2": -1.01}]}, {"quantity": "the (0/-1) level, in eV above the middle of each method's own gap", "methods_and_checks": ["Plane-wave DFT, of single defects or pairs in free-standing monolayers, in cells of 72 to 252 sites at Γ, with no spin–orbit coupling. Each charge's lowest shape and spin was searched for, and charged cells are corrected to a lone defect. HSE06, r²SCAN+rVV10 and rev-vdW-DF2 are relaxed on their own lattices. The screened hybrid, whose exact exchange follows the sheet's screening, is a single point on HSE06's structure. X_Y is X on a site of Y, v a vacancy, ad an adatom and i an interstitial. The levels missed their lab check, by about 15% of the gap against 12 that were measured on substrates, and ordered those no better than chance. HSE06's type of doping was right in 24 of 26 cases. No formation energy was checked against a measurement."], "members": [{"member": "Co_Mo in MoS₂", "note": "HSE06's gap is 2.22 eV.", "HSE06": 0.27, "screened hybrid": 0.3, "r²SCAN+rVV10": 0.38, "rev-vdW-DF2": 0.62}, {"member": "Co_W in WS₂", "note": "HSE06's gap is 2.36 eV.", "HSE06": 0.22, "screened hybrid": 0.26, "r²SCAN+rVV10": 0.29, "rev-vdW-DF2": 0.35}, {"member": "Co_W in WSe₂", "note": "HSE06's gap is 2.08 eV.", "HSE06": 0.13, "screened hybrid": 0.19, "r²SCAN+rVV10": 0.24}, {"member": "Co_Mo in MoSe₂", "note": "HSE06's gap is 1.98 eV.", "HSE06": 0.15, "r²SCAN+rVV10": 0.37, "rev-vdW-DF2": 0.49}, {"member": "Co_Mo in MoTe₂", "note": "HSE06's gap is 1.57 eV.", "HSE06": 0.15, "screened hybrid": 0.28, "r²SCAN+rVV10": 0.3, "rev-vdW-DF2": 0.24}, {"member": "Co_B in h-BN", "note": "HSE06's gap is 5.67 eV.", "HSE06": 0.32, "screened hybrid": 0.37, "r²SCAN+rVV10": 0.61, "rev-vdW-DF2": 1.29}, {"member": "Co_In in InSe", "note": "HSE06's gap is 2.27 eV.", "HSE06": 0.13, "screened hybrid": 0.16, "r²SCAN+rVV10": 0.19, "rev-vdW-DF2": 0.5}, {"member": "Co_Hf in HfS₂", "note": "HSE06's gap is 2.18 eV. In rev-vdW-DF2 a carrier spreads over the cell, unlike in HSE06. At the charge 0, r²SCAN+rVV10 has another shape or spin than HSE06, and rev-vdW-DF2 starts from that. At the charge -1, r²SCAN+rVV10 has another shape or spin than HSE06, and rev-vdW-DF2 starts from that.", "HSE06": -0.32, "screened hybrid": -0.54, "r²SCAN+rVV10": -0.43}, {"member": "Co_Zr in ZrS₂", "note": "HSE06's gap is 2.05 eV. At the charge 0, r²SCAN+rVV10 has another shape or spin than HSE06, and rev-vdW-DF2 starts from that. At the charge -1, r²SCAN+rVV10 has another shape or spin than HSE06, and rev-vdW-DF2 starts from that.", "HSE06": 0.01, "screened hybrid": -0.25, "r²SCAN+rVV10": -0.3, "rev-vdW-DF2": -0.32}, {"member": "Co_Hf in HfSe₂", "note": "HSE06's gap is 1.36 eV. The defect overlaps its images, so this value depends on the cell's size. In r²SCAN+rVV10 it moves by -0.19 eV from Γ to the zone's boundary. In r²SCAN+rVV10, rev-vdW-DF2 and r²SCAN+rVV10 with spin–orbit coupling a carrier spreads over the cell, unlike in HSE06. At the charge 0, r²SCAN+rVV10 has another shape or spin than HSE06, and rev-vdW-DF2 starts from that. At the charge -1, r²SCAN+rVV10 has another shape or spin than HSE06, and rev-vdW-DF2 starts from that.", "HSE06": -0.45, "screened hybrid": -0.66, "r²SCAN+rVV10": -0.29, "rev-vdW-DF2": -0.1}, {"member": "Co_Zr in ZrSe₂", "note": "HSE06's gap is 1.21 eV. The defect overlaps its images, so this value depends on the cell's size. In r²SCAN+rVV10 it moves by -0.17 eV from Γ to the zone's boundary. In r²SCAN+rVV10, rev-vdW-DF2 and r²SCAN+rVV10 with spin–orbit coupling a carrier spreads over the cell, unlike in HSE06. At the charge 0, r²SCAN+rVV10 has another shape or spin than HSE06, and rev-vdW-DF2 starts from that. At the charge -1, r²SCAN+rVV10 has another shape or spin than HSE06, and rev-vdW-DF2 starts from that.", "HSE06": -0.15, "screened hybrid": -0.41, "r²SCAN+rVV10": -0.26, "rev-vdW-DF2": -0.07}, {"member": "Co_Pt in PtSe₂", "note": "HSE06's gap is 1.98 eV.", "HSE06": -0.08, "screened hybrid": -0.1, "r²SCAN+rVV10": -0.13, "rev-vdW-DF2": -0.12}, {"member": "Co_Pt in PtS₂", "note": "HSE06's gap is 2.69 eV.", "HSE06": -0.12, "screened hybrid": -0.11, "r²SCAN+rVV10": -0.08, "rev-vdW-DF2": -0.1}, {"member": "Co_Sn in SnS₂", "note": "HSE06's gap is 2.52 eV.", "HSE06": -0.08, "screened hybrid": -0.09, "r²SCAN+rVV10": -0.13, "rev-vdW-DF2": -0.14}, {"member": "Co_Pd in PdSe₂", "note": "HSE06's gap is 2.21 eV.", "HSE06": 1.12, "screened hybrid": 1.13, "r²SCAN+rVV10": 1.09}, {"member": "Co_Mo in MoSSe", "note": "HSE06's gap is 2.10 eV.", "HSE06": 0.25, "screened hybrid": 0.27, "r²SCAN+rVV10": 0.37, "rev-vdW-DF2": 0.48}, {"member": "Co_W in WSSe", "note": "HSE06's gap is 2.24 eV.", "HSE06": 0.21, "r²SCAN+rVV10": 0.27, "rev-vdW-DF2": 0.32}, {"member": "Co_W in WTe₂", "note": "HSE06's gap is 1.53 eV. At the charge 0, r²SCAN+rVV10 has another shape or spin than HSE06, and rev-vdW-DF2 starts from that. At the charge -1, r²SCAN+rVV10 has another shape or spin than HSE06, and rev-vdW-DF2 starts from that.", "HSE06": 0.21, "screened hybrid": 0.27, "r²SCAN+rVV10": 0.27, "rev-vdW-DF2": 0.29}, {"member": "Co_Pd in PdS₂", "note": "HSE06's gap is 2.19 eV.", "HSE06": 1.3, "screened hybrid": 1.27, "r²SCAN+rVV10": 1.12}]}]}